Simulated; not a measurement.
{"property": "adsorption energy", "adsorbate": "SiF2", "adsorbate_name": "silicon difluoride", "adsorbate_formula": "F2Si", "surface": "bare Ru(0001)", "series": ["Adsorption of SiF2 on the close-packed faces of bare metals, changing the metal", "Adsorption of SiF2 on the metals, nitrides and oxides that meet in selective deposition, changing the surface", "Adsorption of SiF2 on Ru(0001), changing how the surface is ended"], "definition": "The energy of the slab with one adsorbate, less those of the relaxed clean slab and the free adsorbate, so that a negative one means binding. It has no zero-point, thermal or spin–orbit term.", "method": "Plane-wave PAW DFT, with a dipole correction and Gaussian smearing of 0.2 eV, extrapolated to none. r²SCAN+rVV10 relaxed the slabs at a cutoff of 570 eV with a shifted 2×2 mesh, and their energies are single points with a shifted 3×3 mesh. rev-vdW-DF2 and vdW-DF2 each relaxed the lowest structure and its references again, with no search of its own (so a looser form may be lower in it) and with the slab scaled to its own lattice, at 510 eV (570 for vdW-DF2). The free adsorbate is in a box, at Γ with 0.01 eV of smearing. The DFT code's cutoffs are the middle of a smooth edge, and its single points have its search for lower electronic states. The slab's runs have no spin.", "slab": "The slab was cut from the bulk crystal, with 4 atomic layers. The lowest 2 are held at the bulk's places. Its cell has 64 Ru, and one adsorbate on one side, which is 0.99 per nm².", "search": "The learned potential PET-MAD with D3 and another learned potential proposed poses from 208 starts and 24 further moves. DFT took a few steps in 8 trials, and went on to relax 3. The search was for the whole molecule, and didn't look for its reactions, whose products may lie much lower. Starts were put in contact, so a barrier may lie between the gas and a structure here.", "known_errors": "Against 21 measured energies of atoms, CH₃, CO and NO on late transition metals, most at a higher coverage than ours, r²SCAN+rVV10 failed our check. It missed them by 0.55 eV on average (23% of their mean), always binding too strongly, and changes between like cases by 0.14 eV (38%). The other methods' errors in the energies were 20% in rev-vdW-DF2, 8% in vdW-DF2 and 8% in RPBE. For CO and NO alone r²SCAN+rVV10's error was 51%, and it put CO on another site on 4 of 5 metals where it is measured on top. None of those adsorbates had F or Si. Against the RPA on its own structures, on Cu, Ru, Mo and TiN, r²SCAN+rVV10 bound molecules more strongly by 0.42 eV on average (44%, in 38 cases), and atoms and radicals by 0.45 eV (12%, in 17). rev-vdW-DF2 did so by 21% and 13%. In 70 random cases, two searches that were at least as thorough as this one differed by over 0.05 eV in five (by up to 1.2 eV, or about 50%), and in a sixth only one of them found a minimum with the molecule whole. So a lower structure is missed in a few per cent or more. In 25 cases, 1.3 to 2 times the area moved the energy by 0.02 eV on average (1%), and 0.19 at most. On ten metallic faces two more held layers moved CO's and O's energies by 0.06 eV on average (2%), and by 0.13 at most.", "adsorption_energy_eV": {"r²SCAN+rVV10": -3.29, "rev-vdW-DF2": -2.76, "vdW-DF2": -1.97}, "agreement": "The 3 functionals agree on the sign. They span 1.32 eV, or 40% of r²SCAN+rVV10's value.", "in_r²SCAN+rVV10": {"geometry": {"about": "A bond here is a distance within 0.4 Å of the sum of two covalent radii, or 0.3 Å with H.", "binding": "Its Si is bonded to 3 Ru of the surface, in a hollow with an atom of the next layer beneath it.", "bonds_to_the_surface": {"adsorbate Si (which had bonds to 2 F) to surface Ru": {"ang": [2.36, 2.37, 2.83], "bond_index_ICOBI": [0.61, 0.61, 0.14]}}, "height_of_its_lowest_Si_over_the_outermost_Ru_ang": 1.92, "its_most_changed_bonds_free_and_adsorbed_ang": {"Si–F": [[1.599, 1.623], [1.599, 1.591]]}, "angles_free_and_adsorbed_deg": {"at its bonded Si": [[100.6], [100.9]]}, "largest_move_in_the_slab_but_for_H_ang": {"Ru": 0.07}, "shortest_distance_to_its_periodic_images_ang": 8.8}, "parts_of_the_energy_eV": {"straining_the_slab": 0.08, "straining_the_adsorbate": 0.01, "joining_the_two_in_those_shapes": -3.38}, "rVV10's_term_within_the_whole_eV": -0.28, "bader_charges_e": {"net_on_the_adsorbate's_atoms": 0.22, "at_its_closest_bonds_before_and_after": {"adsorbate Si (which had bonds to 2 F)": [1.75, 1.97], "surface Ru": [-0.06, -0.28]}}, "dipole_of_the_free_adsorbate_debye": 0.97, "work_function_clean_and_covered_eV": [5.15, 5.55], "d_band_centre_of_the_clean_site_from_the_fermi_level_eV": {"Ru": -1.59}, "vibrations": {"about": "Harmonic and unscaled. The slab is fixed but for atoms bonded to the adsorbate (unless 6.5 or more times as heavy as their partner), so some modes are partly the slab's. The zero-point change is with all of it fixed. The adsorbed list has only modes with over 12% of their kinetic energy on the adsorbate. Modes against the surface are rough, and those under 100 cm⁻¹ aren't listed.", "free_per_cm": [864, 845, 340], "adsorbed_per_cm": [885, 790, 390, 255, 243, 206, 156, 146, 146, 118], "change_of_zero_point_energy_on_adsorption_eV": 0.05}, "structure": {"about": "In Å, from the slab's nearest atom, with z along the outward normal.", "cell_ang": [[10.788, 0.0, 0.0], [-5.394, 9.343, 0.0], [0.0, 0.0, 23.0]], "adsorbate": ["Si -1.40 0.29 1.89", "F -1.40 1.75 2.60", "F -1.39 -0.67 3.16"], "nearest_atoms_of_the_slab": ["Ru 0.00 0.00 0.00", "Ru -2.80 0.00 0.00", "Ru -1.40 2.39 -0.02", "Ru -1.40 -2.34 -0.04", "Ru 1.31 2.35 -0.04", "Ru -4.11 2.35 -0.04", "Ru -1.40 0.78 -2.08", "Ru -2.75 4.69 -0.04", "Ru -0.05 4.69 -0.04", "Ru 1.29 -2.31 -0.04"]}}, "as_the_other_functionals_relaxed_it": {"rev-vdW-DF2": {"lattice_longer_by_percent": 0.5, "bond_from_its_Si_to_Ru_ang": 2.39}, "vdW-DF2": {"lattice_longer_by_percent": 3.6, "binding": "Its Si is bonded to 2 Ru of the surface.", "bond_from_its_Si_to_Ru_ang": 2.43}}, "orbital_levels_from_the_vacuum_eV": {"about": "An empty level within 1.2 eV of the vacuum is left out.", "r²SCAN+rVV10": {"free_adsorbate": {"highest_filled": -7.35, "lowest_empty": -2.88}}}, "runs_below": "They are those on the slab with its adsorbate, and any that ran out of memory. The references' had like inputs, and are left out with their warnings. The first steps were stopped after six on purpose, which the DFT code can call a failure.", "run_times": ["relaxations with a learned potential, and not DFT (67 atoms): 16 s on one shared H100.", "search for poses with the learned potential PET-MAD-S 1.6.0 and D3 (67 atoms): 377 s on 16 vCPUs (AMD EPYC).", "r²SCAN+rVV10 first steps from several poses in the DFT code, 2 runs (67 atoms): 433 to 547 s each on 8 vCPUs (AMD EPYC).", "r²SCAN+rVV10 relaxation, 2 runs (67 atoms): 187 to 284 s each on 8 vCPUs (AMD EPYC).", "r²SCAN+rVV10 forces at displaced structures, for vibrations, in the DFT code (67 atoms): 1,801 s on 8 vCPUs (AMD EPYC).", "r²SCAN+rVV10 single point (67 atoms): 413 s on 8 vCPUs (AMD EPYC).", "rev-vdW-DF2 relaxation (67 atoms): 320 s on 8 vCPUs (AMD EPYC).", "rev-vdW-DF2 single point (67 atoms): 68 s on 8 vCPUs (AMD EPYC).", "vdW-DF2 relaxation (67 atoms): 187 s on 8 vCPUs (AMD EPYC).", "vdW-DF2 single point (67 atoms): 81 s on 8 vCPUs (AMD EPYC)."]}